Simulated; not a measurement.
{"formula": "BaRh2Sn2", "space_group": "P4/nmm", "property": "optical response and colour of a metal", "method": {"name": "r²SCAN", "program": "dft", "known_error": "In our tests on 21 metals, its reflectance near 633 nm missed the measured one by 4 percentage points in the median, but by 19 to 28 in copper, TiN and AuAl₂, and in an earlier test by 38 in VN."}, "notes": ["The spectrum is that of independent particles, without local fields or spin–orbit coupling. The free electrons' damping isn't calculated, but taken as 0.1 eV. The transitions between bands are smeared by 0.1 eV, and their lifetimes, which would smooth peaks and dips, are left out.", "A reflectance is a flat surface's at normal incidence, and the colour is that of its mirror reflection in daylight. They and ε are means over polarisations. The film is free-standing and has that mean ε, and the sunlight is AM1.5G. The sphere is far smaller than the wavelength, and a value for a range is a mean over photon energy. The dip is the lowest clear local minimum from 390 to 750 nm, and its place is only rough.", "The lowest plasmon is taken as the first energy at which ε₁ rises through zero with an ε₂ under 2, or under 5 if that zero is sharp. The strongest peak of energy loss can lie far higher. Over 8 eV ε₁ often grazes zero, so the plasmon can be many eV wide, and another zero could have counted. Its energy hasn't been tested against measurement."], "values": {"unscreened_plasma_energy_of_free_electrons_eV": 3.41, "least_unscreened_plasma_energy_over_polarisations_eV": 1.8, "polarisation_of_plasmon_and_onset": "across c", "lowest_plasmon_eV": 11.5, "interband_onset_eV": null, "reflectance_percent": {"450 nm": 47, "550 nm": 57, "633 nm": 53, "650 nm": 52}, "permittivity_at_633_nm": {"ε1": -3.0, "ε2": 15}, "dip_in_reflectance": {"wavelength_nm": 660, "reflectance_percent": 52}, "interband_ε2": {"0.5 eV": 73, "0.75 eV": 48, "1 eV": 44, "1.25 eV": 26, "1.5 eV": 15, "2 eV": 15, "3 eV": 6.5, "5 eV": 5.9}, "plasmonic_quality_−ε1/ε2_at_633_nm": 0.2, "colour_CIELAB": {"L*": 79, "a*": -4, "b*": 8, "C*": 8}, "sunlight_absorbed_by_an_opaque_piece_percent": 40, "daylight_through_a_10_nm_film_percent": 33, "width_of_hyperbolic_range_eV": 0.0, "absorption_of_a_small_sphere_in_water_um2_per_um3": {"400 to 700 nm": 28, "700 to 1350 nm": 6.4}, "mean_interband_ε2_from_800_to_2500_nm": 40}, "structure": {"origin_choice": 2, "cell": {"a": 4.625, "c": 10.904}, "sites": [["Ba", "2c", 0.25, 0.25, 0.2459], ["Rh", "2a", 0.75, 0.25, 0], ["Rh", "2c", 0.25, 0.25, 0.6271], ["Sn", "2b", 0.75, 0.25, 0.5], ["Sn", "2c", 0.25, 0.25, 0.8789]], "relaxed_in": "r²SCAN", "starting_structure": "a calculated one from the Open Quantum Materials Database"}, "ground_state": {"method": "r²SCAN", "program": "dft", "energy_above_hull_meV_per_atom": 22, "magnetic_order": "none"}, "notes_on_the_results": {"notes": ["The free electrons' plasma energy is 3.41 eV (4.0 across c and 1.8 along c). The plasmon is given for light polarised across c, where the crystal conducts best. That polarisation's ε₁ first rises through zero at 3.58 eV, but with an ε₂ of 5.3 that is too damped to count as a plasmon. The lowest zero that is sharp, or has little loss, is the plasmon at 11.50 eV.", "Up to 8 eV, the mean ε₂ of the transitions between bands has a local peak of 6.5 at 4.5 eV. For light polarised across c, the ε₂ of the transitions between bands is already over 1 at 0.3 eV, the lowest energy that is looked at, so no onset is given. A clear window, in which it stays under 1 just above the plasmon, is looked for only where the plasmon lies under 5 eV.", "At 633 nm, depending on the polarisation, it reflects 55% across c and 49% along c, a contrast of 5 points by the unrounded values.", "Between 0.5 and 5 eV, a small sphere of it in water absorbs with its most prominent peak at 4.00 eV, where its cross-section for each volume is 50 μm² per μm³ and ε is −0.05 + 5.2i for the polarisation that absorbs most. The sphere's plasmon needs ε₁ near −3.5 and a small ε₂.", "From 2.97 eV to 3.58 eV, ε₁ is negative for one polarisation and positive for another, and that is the widest of several such stretches. But to count as hyperbolic it has to be larger in size than ε₂ in both, and no such range is 0.05 eV wide. Within that stretch it comes nearest at 3.26 eV, where ε is −1.5 + 5.5i across c and 1.5 + 5.5i along c.", "The remaining notes are on the crystal's structure and ground state.", "The crystal lies 22 meV per atom above another structure of this formula, one built by analogy with a form of BaRh₂Ge₂, in space group I4/mmm."]}, "run_times": {"this_property": ["r²SCAN single point with independent-particle optics (10 atoms, 256 k-points, 128-point k-mesh for the optics, 172 bands, k·p interpolation between the k-points): 3.4 min on 4 vCPUs (Intel Xeon)."]}}